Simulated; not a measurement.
{"formula": "Sr5GeSb2", "space_group": "Pnma", "property": "band gap under pressure", "method": {"name": "r²SCAN+rVV10, from cells of slightly less and more volume with the shape and atoms relaxed, at 0 K", "program": "dft", "known_error": "In our tests of r²SCAN on nine mostly stiff crystals without moments, the gap's dE/d ln V was on average 1.0 eV from the measured one and its dE/dP 7 meV per GPa, though a soft crystal's error per GPa can be many times that."}, "notes": ["The slopes leave out spin–orbit coupling, which can change them.", "The remaining notes are on the crystal's structure and ground state.", "Without spin–orbit coupling, a narrow gap in r²SCAN+rVV10 of a compound of Sb, Te, Hg or Tl can be too wide as well as too narrow."], "values": {"gap_slope_with_pressure_meV_per_GPa": -48.3, "gap_slope_with_log_volume_eV": 1.39, "least_direct_gap_slope_with_log_volume_eV": 1.39, "hydrostatic_bulk_modulus_GPa": 28.8}, "structure": {"cell": {"a": 13.579, "b": 9.879, "c": 8.472}, "sites": [["Sr", "4c", 0.0002, 0.25, 0.0511], ["Sr", "4c", 0.1941, 0.25, 0.6571], ["Sr", "4c", 0.285, 0.25, 0.1794], ["Sr", "8d", 0.0838, 0.5248, 0.3306], ["Ge", "4c", 0.0064, 0.25, 0.4468], ["Sb", "8d", 0.1695, 0.0047, 0.9527]], "relaxed_in": "r²SCAN+rVV10", "starting_structure": "a calculated one from the Alexandria database"}, "ground_state": {"method": "r²SCAN+rVV10", "program": "dft", "energy_above_hull_meV_per_atom": 0, "band_gap_eV": 0.73, "band_gap_with_spin_orbit_eV": 0.69, "magnetic_order": "none"}, "notes_on_the_results": {"notes": ["With 2% less and more volume (steps of 0.02 in ln V), and the shape and atoms relaxed, the pressure changes by +0.60 and −0.55 GPa, which is a bulk modulus of 28.8 GPa. Each 1% of volume changes a by 0.52%, b by 0.11% and c by 0.37%.", "The r²SCAN+rVV10 gap changes by −27 meV when squeezed and by +28 meV when stretched, so dE/d ln V is 1.39 eV and dE/dP is −48.3 meV per GPa.", "The gap stays direct, so the least direct gap has nearly the same slope."]}, "run_times": {"this_property": ["r²SCAN+rVV10 relaxation in a fixed cell, 6 runs (32 atoms, 36 k-points): from 16 s (1 step) to 2.2 min (4 steps) on 16 vCPUs, summing to 5.0 min.", "r²SCAN+rVV10 single point with band energies, 3 runs (32 atoms, 24 k-points, bands at 20 k-points): 27 to 34 s each on 16 vCPUs (AMD EPYC), summing to 94 s.", "Together these used 1.8 vCPU-hours."]}}